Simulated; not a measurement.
{"formula": "VRe2O9", "space_group": "Cmc2_1", "property": "effective masses", "method": {"name": "r²SCAN+U+rVV10 without spin–orbit coupling or phonons, as the bare bands' conductivity masses, averaged over each edge's carriers at 300 K", "program": "The DFT code and BoltzTraP2 26.3.1"}, "notes": ["The layers lie in the ac plane.", "A carrier's mass is the harmonic mean over directions.", "The distance to the next band is the least at one k-point, among the states within 0.1 eV of the edge.", "The masses are averaged over magnetic domains.", "Spin–orbit coupling on its heavy atoms can change the masses markedly.", "The moments are held in their order, which a real crystal may have lost at 300 K. Another order, even of nearly the same energy, can halve or double a heavy mass.", "Values are capped at 50 mₑ. A heavier mass is only rough, and the interpolation's noise can make it far too light.", "These masses can depend strongly on the U, and with the same U two codes differed by a quarter in one of our tests. Real carriers in such a crystal may hop as small polarons, which are left out.", "The remaining notes are on the crystal's structure and ground state.", "r²SCAN+U+rVV10 can choose the wrong magnetic order, or give one to a crystal that really has none.", "A U can give moments to a compound with one d electron that really has none, as it does the metal SrVO₃, and VO₂, whose ions really pair."], "caution": "Some of these results are doubtful; see the notes after them.", "structure": {"cell": {"a": 5.675, "b": 14.418, "c": 8.733}, "sites": [["V", "4a", 0, 0.1153, 0], ["Re", "4a", 0, 0.2265, 0.4144], ["Re", "4a", 0, 0.4728, 0.0937], ["O", "4a", 0, 0.0623, 0.8434], ["O", "4a", 0, 0.1312, 0.5286], ["O", "4a", 0, 0.1901, 0.2268], ["O", "4a", 0, 0.3939, 0.2402], ["O", "4a", 0, 0.4158, 0.9227], ["O", "8b", 0.2491, 0.4563, 0.6063], ["O", "8b", 0.2446, 0.2119, 0.9583]], "relaxed_in": "r²SCAN+U+rVV10 (U = 1 eV on V)", "starting_structure": "a measured one from the Crystallography Open Database"}, "values": {"electron_mass_mₑ": 3.1, "electron_masses_by_direction_mₑ": {"along a": 1.6, "along c": 4.0, "along b": 16}, "electron_mass_within_layers_mₑ": 2.2, "electron_density_of_states_mass_mₑ": 3.7, "effective_density_of_conduction_states_at_300_K_per_cm3": 1.8e+20, "distance_to_the_next_conduction_band_of_its_spin_eV": 0.01, "hole_mass_mₑ": "over 50", "hole_masses_by_direction_mₑ": {"along a": 41, "along c": "over 50", "along b": "over 50"}, "hole_mass_within_layers_mₑ": "over 50", "hole_density_of_states_mass_mₑ": 17, "effective_density_of_valence_states_at_300_K_per_cm3": 1.7e+21, "distance_to_the_next_valence_band_of_its_spin_eV": 0.0}, "ground_state": {"method": "r²SCAN+U+rVV10", "program": "dft", "energy_above_hull_meV_per_atom": 0, "magnetic_order": "antiferromagnetic"}, "notes_on_the_results": {"notes": ["Holes: 41.1 mₑ along a, 96 along c and 140 along b, with a harmonic mean of 72. Within the layers the mass runs from 41.1 mₑ along a to 96 along c, with a harmonic mean of 58, or 45.1 with the heavier counted as 50. Their density-of-states mass, with all bands and valleys, is 16.8 mₑ. At the edge's own wavevector, the next band of its spin lies 0.05 eV lower. Among the states within 0.1 eV of the edge, that vertical distance falls to zero.", "The magnetic cell is twice as large as the crystal's primitive cell. That folds the bands, so the next band can be the same one, brought from another wavevector."], "on_the_method": {"known_error": "We have no test on magnets or on bands as narrow as its electrons' and holes', whose masses depend strongly on the functional and the U, and whose real carriers often hop as small polarons."}}, "run_times": {"this_property": ["r²SCAN+U+rVV10 single point with band energies, 5 runs (48 atoms, 72 k-points, spin-polarised): from 2.9 min (bands at 26 k-points) to 11 min (bands at 320 k-points) on 16 vCPUs (AMD EPYC), summing to 40 min.", "BoltzTraP2, band interpolation and Boltzmann transport (48 atoms, 20 bands, 355 irreducible k-points): 6 s on 4 vCPUs (AMD EPYC).", "Together these used 11 vCPU-hours."]}}